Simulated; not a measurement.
{"formula": "Mg2TeSe", "space_group": "R3m", "property": "large polarons", "method": {"name": "r²SCAN+rVV10, by Fröhlich's model and Feynman's solution of it, from the band masses, the Born charges and the vibrations at Γ, with the response to a field in r²SCAN", "program": "dft", "known_error": "In our tests on six simple semiconductors and halides, the electrons' coupling lay within 20% of the value that follows from measurements in five (listed by Devreese, arXiv:cond-mat/0004497) and was half of it in CuCl (whose measured phonon we took from memory), and holes, edges of d or f bands and compounds of Pb, Bi or Po weren't tested."}, "notes": ["Spin–orbit coupling is left out. Where an edge is made of the levels of Te or Se, other than s levels, it can change that carrier's mass severalfold, and the other values change with the mass.", "Masses are in electron masses, at the polar phonons' energy from each band edge, and α is the Fröhlich coupling. The model leaves out short-range forces, which can trap a carrier whatever its α.", "The remaining notes are on the crystal's structure and ground state.", "The gap in r²SCAN+rVV10 is typically 20 to 30% too narrow, by our tests.", "With spin–orbit coupling a gap in r²SCAN+rVV10 is usually too narrow, so it needn't be nearer the real one than the gap without."], "caution": "The crystal's structure or ground state is in some doubt; see the notes after the results.", "values": {"electron_frohlich_coupling": 0.642, "electron_polaron_binding_meV": 25, "electron_polaron_mass_m_e": 0.25, "hole_frohlich_coupling": 1.38, "hole_polaron_binding_meV": 54, "hole_polaron_mass_m_e": 1.4, "mean_longitudinal_polar_phonon_meV": 39}, "structure": {"cell": {"a": 4.368, "c": 21.47}, "sites": [["Mg", "3a", 0, 0, 0], ["Mg", "3a", 0, 0, 0.4874], ["Te", "3a", 0, 0, 0.617], ["Se", "3a", 0, 0, 0.1196]], "relaxed_in": "r²SCAN+rVV10", "starting_structure": "a calculated one from the Materials Project"}, "ground_state": {"method": "r²SCAN+rVV10", "program": "dft", "energy_above_hull_meV_per_atom": 38, "magnetic_order": "none"}, "notes_on_the_results": {"notes": ["ε∞ is 4.67 and ε₀ is 7.08, and 1/ε∞ − 1/ε₀, as a mean over directions, is 0.0729. The longitudinal polar modes that screen most lie at about 38 meV.", "Electrons, at Γ: the conductivity mass is 0.22, and α uses ⟨√m⟩² = 0.22. Summed over the polar modes, α is 0.64, and with a mean phonon of 39 meV the length √(ħ/2mω) is 21.2 Å. The polaron is bound by 25.0 meV, and its mass is 0.25.", "Holes, at Γ: the conductivity mass is 1.0, and α uses ⟨√m⟩² = 1.0, over 2 bands. Summed over the polar modes, α is 1.38, and with a mean phonon of 39 meV the length √(ħ/2mω) is 9.8 Å. The polaron is bound by 54.3 meV, and its mass is 1.4. With the band's anisotropy, the coupling is taken to add to the polaron's mass as α = 1.70 would in a round band. By direction and band, the masses run from about 0.19 to 13 or more, so one mass stands for them only roughly.", "The remaining notes are on the crystal's structure and ground state.", "Another structure of this formula, one from Alexandria in space group I-42d, lies 16 meV per atom below the crystal."]}, "run_times": {"this_property": ["r²SCAN+rVV10 finite-difference Γ-point phonons with their ground state (4 atoms, 108 k-points): 34 s on 4 vCPUs (AMD EPYC).", "r²SCAN DFPT permittivity and Born charges with their ground state (4 atoms, 108 k-points, further k-points of its own for the field's response): 17 s on 4 vCPUs (AMD EPYC 9R45).", "r²SCAN+rVV10 single point with band energies (4 atoms, 108 k-points, bands at 56 k-points): 8 s on 4 vCPUs (AMD EPYC).", "Together these used 3.9 vCPU-minutes."]}}